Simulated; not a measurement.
{"formula": "Sn6TeSe5", "space_group": "C2/m", "property": "band gap", "method": {"name": "HSE06, without phonons or spin–orbit coupling, but for the values that name the coupling", "program": "dft", "known_error": "In our tests HSE06 closed several narrow gaps, of up to 0.3 eV, and an optical one of 0.75 eV. A zero can also be false where the real crystal has a lower symmetry."}, "notes": ["The calculation keeps the crystal's symmetry, so it could miss a gap that needs orbitals or charges to order, or atoms to pair.", "The change that spin–orbit coupling makes to the gap is from HSE06 made self-consistent with it.", "A gap that the coupling opens usually lies between inverted bands.", "The remaining notes are on the crystal's structure and ground state.", "The ground state's two gaps alone don't show whether spin–orbit coupling has inverted the bands."], "caution": "The crystal's structure or ground state is in some doubt; see the notes after the results.", "structure": {"cell": {"a": 7.384, "b": 12.852, "c": 7.402, "beta": 109.66}, "sites": [["Sn", "4i", 0.2566, 0, 0.7407], ["Sn", "8j", 0.2433, 0.328, 0.7463], ["Te", "2a", 0, 0, 0], ["Se", "2d", 0, 0.5, 0.5], ["Se", "4g", 0, 0.3306, 0], ["Se", "4h", 0, 0.1602, 0.5]], "relaxed_in": "r²SCAN+rVV10", "starting_structure": "a calculated one from the Alexandria database"}, "values": {"band_gap_eV": 0.0, "band_gap_with_spin_orbit_eV": 0.14}, "ground_state": {"method": "r²SCAN+rVV10", "program": "dft", "energy_above_hull_meV_per_atom": 44, "band_gap_eV": 0.0, "band_gap_with_spin_orbit_eV": 0.14, "magnetic_order": "none"}, "notes_on_the_results": {"notes": ["The bands touch, cross or nearly do, so any gap is under 0.05 eV.", "The band edges aren't followed once the gap has closed, so how far the bands overlap or have crossed is unknown.", "The remaining notes are on the crystal's structure and ground state.", "The ground state's bands, in r²SCAN+rVV10, touch or overlap only slightly, and that functional can close a real gap."]}, "run_times": {"this_property": ["HSE06 single point with band energies, 2 runs (12 atoms, 60 k-points): 61 s (bands at 8 k-points) and 74 s (bands at 11 k-points) on 16 vCPUs (AMD EPYC).", "HSE06+SOC single point with band energies, 4 runs (12 atoms, 60 k-points): from 8.9 min (bands at 8 k-points) to 11 min (bands at 9 k-points) on 16 vCPUs (AMD EPYC), summing to 39 min.", "Together these used 11 vCPU-hours."]}}